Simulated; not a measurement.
{"formula": "Ca6NbO8", "space_group": "Fm-3m", "property": "effective masses", "method": {"name": "r²SCAN without spin–orbit coupling or phonons, as the bare bands' conductivity masses, averaged over each edge's carriers at 300 K", "program": "The DFT code and BoltzTraP2 26.3.1", "known_error": "We have no test on magnets, whose masses depend strongly on the functional."}, "notes": ["The distance to the next band is the least at one k-point, among the states within 0.1 eV of the edge.", "The masses are averaged over magnetic domains.", "The moments are held in their order, which a real crystal may have lost at 300 K. Another order, even of nearly the same energy, can halve or double a heavy mass.", "The remaining notes are on the crystal's structure and ground state.", "r²SCAN can choose the wrong magnetic order, or give one to a crystal that really has none."], "caution": "Some of these results are doubtful; see the notes after them.", "values": {"electron_mass_mₑ": 1.2, "electron_density_of_states_mass_mₑ": 2.0, "effective_density_of_conduction_states_at_300_K_per_cm3": 6.9e+19, "distance_to_the_next_conduction_band_of_its_spin_eV": 0.0, "hole_mass_mₑ": 2.4, "hole_density_of_states_mass_mₑ": 3.5, "effective_density_of_valence_states_at_300_K_per_cm3": 1.7e+20, "distance_to_the_next_valence_band_of_its_spin_eV": "over 3"}, "structure": {"cell": {"a": 9.494}, "sites": [["Ca", "24d", 0, 0.25, 0.25], ["Nb", "4a", 0, 0, 0], ["O", "8c", 0.25, 0.25, 0.25], ["O", "24e", 0.2199, 0, 0]], "relaxed_in": "r²SCAN", "starting_structure": "a calculated one from the Alexandria database"}, "ground_state": {"method": "r²SCAN", "program": "dft", "energy_above_hull_meV_per_atom": 53, "magnetic_order": "antiferromagnetic"}, "notes_on_the_results": {"notes": ["Two bands of one spin meet at the conduction bottom.", "Holes: 2.40 mₑ in all directions. Their density-of-states mass, with all bands and valleys, is 3.54 mₑ. At the edge's own wavevector, the next band of its spin lies 4.10 eV lower. Among the states within 0.1 eV of the edge, that vertical distance falls to about 4.05 eV.", "The gap of these bands, 0.12 eV, is well under HSE06's, 1.30, but HSE06 can overstate the gaps of such compounds, so either may be the nearer.", "The real crystal may be a metal, without these band edges.", "The magnetic cell is twice as large as the crystal's primitive cell. That folds the bands, so the next band can be the same one, brought from another wavevector.", "The remaining notes are on the crystal's structure and ground state.", "In its magnetic order, a distortion strains the crystal by up to 0.6% and shifts atoms by up to 0.06 Å, which is averaged out in the structure that is given.", "Without a U, the gap in r²SCAN of a compound with moments on an open d shell can be several times too narrow."]}, "run_times": {"this_property": ["r²SCAN single point with band energies, 5 runs (30 atoms, 96 k-points, spin-polarised): from 21 s (bands at 20 k-points) to 67 s (bands at 120 k-points) on 16 vCPUs (AMD EPYC), summing to 4.1 min.", "BoltzTraP2, band interpolation and Boltzmann transport (30 atoms, 6 bands, 226 irreducible k-points): 4 s on 4 vCPUs (AMD EPYC).", "Together these used 66 vCPU-minutes."]}}